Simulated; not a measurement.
{"defect": "a dangling bond on Si, backed by one Ge, one O and one Si", "passivant": "O", "place": "0.6 Å into the Si₀.₅Ge₀.₅ from interface 1, the upper (001) face of Si₀.₅Ge₀.₅ under SiO₂", "stack": "HfO₂/SiO₂ on Si₀.₅Ge₀.₅(001)", "series": ["one dangling bond's passivants (at H102, a dangling bond on Si, backed by one Ge, one O and one Si) in a stack of HfO₂/SiO₂ on Si₀.₅Ge₀.₅(001), by the passivant", "O, at the dangling bond that H102 leaves in a stack of HfO₂/SiO₂ on Si(001), and in stacks of the same bonding, by the channel's share of Ge"], "model": "The clean cell has 289 atoms and is 10.9 × 10.9 Å in the plane. It repeats 16 Å of Si₀.₅Ge₀.₅, 6 Å of amorphous SiO₂, 10 Å of amorphous HfO₂ and 6 Å of amorphous SiO₂, with no vacuum. The cell is a periodic stack of 16 Å of Si₀.₅Ge₀.₅(001), at Si's r²SCAN lattice in the plane, and 10 Å of amorphous HfO₂, of about 9.5 g/cm³, with 6 Å of amorphous SiO₂ between them on each side. The alloy is ordered, and its outermost plane on each face is all Si. The channel's two faces have 24 Si–O and 4 Si–H bonds, and 2 Si–Si between their own atoms. The film has just enough oxygen to close every shell. The learned potentials NEP89 and PET-MAD melted the film and cooled it over about 160 ps, with restraints that kept the faces' chosen bonds, the layers and a small dipole, and kept it from crystallising. It was chosen from several such quenches for a clean gap and a weak field in the channel, in r²SCAN, as HfO₂/SiO₂ on Si(001), whose elements were then changed. r²SCAN made and undid 12 defects in it, to let it settle, and relaxed its atoms and its period. A real interface has many local structures, and this is only one model.", "method": "Plane-wave PAW DFT in our DFT code, with waves that fade out about a cutoff of 510 eV and end at 561, the one k-point (¼, ¼, ¼) and 0.01 eV of Gaussian smearing. The meta-GGA r²SCAN and the screened hybrid HSE06 each relaxed all the atoms, at a fixed lattice. The learned potential PET-MAD, which knows no charge, relaxed 12 starts of the bare defect and 40 with the passivant, and proposed their forms. Rough neutral single points, and then the relaxed states' orbitals, suggested which charges could be stable with the Fermi level between about -1.6 and 2.5 eV on HSE06's scale below. No charge past ±4 was tried, nor past ±2 in a cell that differs from the clean one only by an O atom or an added H. r²SCAN relaxed the likeliest forms, and any that were built by rule, with the charge +1, 0 or −1 when bare and +3, +2, +1, 0 or −1 with the passivant. In each charge that the passivated one held, it also relaxed any new form among the lowest two that another learned potential found from those forms and 32 or more distortions. For the passivated defect that search had two rounds, whose starts and forms are counted together, repeats included. The second had more and other distortions, and handed up to twice as many forms to r²SCAN. In the end each charge's Gaussian was moved across the layers from the defect's centre, by its fitted dipole over that charge and by 4 Å at most. The dipole was fitted again there, and that correction is the one used unless it gave a lower energy. The forms were then ranked again. HSE06 relaxed the lowest of them, and further starts. Each charge's lowest state was then solved again with a free spin and a search for lower electronic states. A charge counts only if it stays at the defect, and its periodic images are removed by this study's own solution of Komsa and Pasquarello's model for layered dielectrics. The single points are only of the charges that HSE06 holds. So small a cell can't show a shallow level. A layer's band edges are calculated apart, in the same functional on a k-mesh, and lined up by the potential at its inner atoms. They are the bulk material's, and lack a thin layer's confinement, though a monolayer's are those of the lone sheet. A crystal's have r²SCAN's shift from spin–orbit coupling, which nothing else has, and a glass's lie in the tails of its bands. No energy has vibrations or temperature.", "known_errors": "Against 10 measured activation energies of H₂'s reaction with dangling bonds and of the H's loss, with zero-point terms, HSE06 was 0.35 eV off on average (16% of their size). That missed our marks, but beat predicting no change between like cases. The others' mean misses were: HISS 0.36 eV (17%), r²SCAN 0.39 eV (18%). At the Si and Ge of a channel, its barriers counted from H₂ in the gas were on average 0.33 eV too low (21%), and its energies to free an H atom 0.48 eV too high (18%). Some of the measured barriers count from H₂ dissolved in the oxide, which could move that first error by 0.1 eV (6%) either way. Those are all in Si, SiGe, SiC or SiO₂, and no other material's, passivant's or step's energy was checked. r²SCAN's anharmonic X–H stretches were on average 2.6% from 12 measured ones, some of them on free surfaces. That failed our check, as it did no better between like cases than predicting no change. Against 10 measured levels of dangling bonds at Si and SiC under SiO₂, HSE06 was 0.58 eV off on average (28% of the gap). That failed our check, as it did no better between like cases than predicting no change. On Si its +1/0 levels were on average 0.31 eV too low (28%), and its 0/−1 levels 0.13 eV too high (12%). On SiC those of a C adatom over a second-layer C, which may not be the measured centre, were 2.01 eV too high (62%). Against 46 measured levels of main-group defects in bulk crystals, placed in the middle of such stacks' channels, HSE06 gave a value for 43, and was 0.13 eV off on average (7% of the gap). That missed our marks, but beat predicting no change between like cases. Against 24 measured levels of transition metals placed likewise, HSE06 was 0.18 eV off on average (13% of the gap). That passed our check. Against 9 measured levels in insulators, which are less surely assigned, HSE06 gave a value for 7, and was 0.54 eV off on average (8% of the insulator's calculated gap), mostly too low. That missed our marks, but beat predicting no change between like cases. Against 36 measured valence offsets at insulators, HSE06 was 0.73 eV off on average (36% of their size), mostly too low. That missed our marks, but beat predicting no change between like cases. HSE06's isotropic hyperfine couplings were a median of 22% from 9 measured ones. That missed our marks, but beat predicting no change between like cases. This stack's HSE06 barrier for holes from amorphous HfO₂ into amorphous SiO₂, as a mean over its interfaces, is 0.54 eV (53%) under the median of 2 laboratories' measurements. This stack's HSE06 barrier for electrons from Si₀.₅Ge₀.₅ into amorphous SiO₂, as a mean over its interfaces, is 0.75 eV (24%) under one laboratory's measurement. A 4×4 k-mesh moved r²SCAN's formation energies of seven defects by up to 0.03 eV (about 1%) in a stack on Si that is 12 Å wide, and a Si vacancy's by 0.18 eV (about 5%) in one of 11 Å. The search for forms had one round unless the method says two, and it can miss a lower one, above all in a glass. After one round, a harder search put some charge over 0.1 eV lower in r²SCAN in 18 of 70 random defects, by 0.55 eV on average (19% of those formation energies) and up to 1.3. After two, a third round did so in 8 of 50 others, by 0.47 eV on average (23% of those formation energies) and up to 1.0. A state with fewer than two unpaired electrons had our DFT code's light search for lower electronic states, and its standard one lowered none of 180 such states. In 139 defects, VASP's r²SCAN levels on the same structures differed by 0.02 eV on average (0.8% of the first layer's HSE06 gap). In 73 cases drawn at random, a wider search from another seed found a passivated form over 0.1 eV lower in r²SCAN for 21, by up to 3.44 eV (74% of its binding energy). In 69 cases, VASP's r²SCAN binding energy on the same structures differed by 0.03 eV on average (0.5%).", "notes": ["The stack was built round an H atom at this site, so a larger passivant may have less room than one that was there as the insulator grew.", "In each charge the search preferred forms in which the passivant stays as a cap on that atom. One with other bonds can be lower.", "In HSE06 the passivant isn't only a cap, as it also bonds to other atoms: in charge −1, Si175. Such a charge's energies aren't those of one bond.", "Bare: At a level outside the gap of Si₀.₅Ge₀.₅, one of the two charges would in time give its carrier to those bands. It stays at the defect here, since this thin cell's gap is wider or its own atoms hold it.", "With the passivant: Other charges were tried only in r²SCAN, which gave none that HSE06 took up. This cell can't show a shallow level."], "conventions": "Edges, levels and orbitals count from each functional's own valence edge of Si₀.₅Ge₀.₅, where that layer comes nearest to the bare defect. A built-in field makes that edge vary with depth, which moves any energy that changes the charge. A binding energy is what it takes to remove the passivant, and a reaction energy is negative where passivation gives energy off. An energy at an edge or at mid-gap has the Fermi level there in Si₀.₅Ge₀.₅, and each defect in its lowest held charge. Atoms keep their numbers in the clean stack, added ones follow those, and z runs across the layers. Each near atom is at its periodic image nearest the defect, so a bond may cross the cell's edge. An IAO charge is an atom's charge in our DFT code's intrinsic atomic orbitals.", "band_edges_eV": {"HSE06": {"Si₀.₅Ge₀.₅": {"valence": 0.0, "conduction": 0.74}, "amorphous SiO₂": {"valence": -4.49, "conduction": 2.98}, "amorphous HfO₂": {"valence": -3.71, "conduction": 1.85}}, "HISS": {"Si₀.₅Ge₀.₅": {"valence": 0.0, "conduction": 0.98}, "amorphous SiO₂": {"valence": -5.02, "conduction": 3.52}, "amorphous HfO₂": {"valence": -4.18, "conduction": 2.18}}, "TASK": {"Si₀.₅Ge₀.₅": {"valence": 0.0, "conduction": 0.72}, "amorphous SiO₂": {"valence": -4.26, "conduction": 4.24}, "amorphous HfO₂": {"valence": -3.42, "conduction": 1.9}}, "r²SCAN": {"Si₀.₅Ge₀.₅": {"valence": 0.0, "conduction": 0.42}, "amorphous SiO₂": {"valence": -3.86, "conduction": 2.5}, "amorphous HfO₂": {"valence": -3.15, "conduction": 1.29}}, "G₀W₀ from HSE06, in the bulk crystal, on HSE06's scale, with no like correction to the defect's levels": {"known_error": "G₀W₀'s edges aren't shown to be better than the hybrids'. It has no vertex terms or vibrations, its gap of Si is 1.41 eV, or 26% over the 1.12 measured at room temperature, and a start from r²SCAN made seven crystals' gaps 6 to 15% narrower.", "Si₀.₅Ge₀.₅": {"valence": -0.55, "conduction": 0.43}}}, "binding_energy_eV": {"against a free O atom": {"with both in charge −1": {"HSE06": 7.9, "HISS": 8.11, "r²SCAN": 8.09}, "at the valence edge": {"HSE06": 7.07, "HISS": 6.93, "r²SCAN": 7.49}, "at mid-gap": {"HSE06": 7.44, "HISS": 7.47, "r²SCAN": 7.7}, "at the conduction edge": {"HSE06": 7.8, "HISS": 7.96, "r²SCAN": 7.91}}}, "reaction_energy_at_mid-gap_eV": {"exchanging atoms with O₂ molecules": {"HSE06": -4.72, "HISS": -4.94, "r²SCAN": -4.87}, "from H₂O, giving off H₂": {"HSE06": -2.1, "HISS": -2.18, "r²SCAN": -2.39}}, "effect on the gap of Si₀.₅Ge₀.₅": {"bare, it is neutral across the gap; with the passivant, it has the charge −1 across the gap, as a fixed charge or an ionised acceptor": ["HSE06", "r²SCAN"], "bare, it has a deep level in the gap; with the passivant, it has the charge −1 across the gap, as a fixed charge or an ionised acceptor": ["HISS"]}, "lowest_held_charges_as_the_Fermi_level_rises_through_that_gap": {"bare": {"HSE06": ["0"], "HISS": ["+1", "0"], "TASK": ["0"], "r²SCAN": ["0"]}, "passivated": {"HSE06": ["−1"], "HISS": ["−1"], "r²SCAN": ["−1"]}}, "charge_transition_levels_eV": {"bare": {"+1/0": {"HSE06": -0.01, "HISS": 0.05, "TASK": -0.23, "r²SCAN": -0.26}, "0/−1": {"HSE06": 0.83, "HISS": 1.13, "TASK": 0.81, "r²SCAN": 0.6}}, "passivated": "No deep level was found."}, "agreement_of_the_functionals": {"spread_of_the_binding_energy_at_mid-gap": "0.26 eV, or 3% of HSE06's binding energy", "all_give_the_reaction_with_the_elements_one_sign": true, "all_give_one_effect_on_the_gap": false}, "bare_at_mid-gap_in_HSE06": [{"charge": "0", "net_spin_moment_mu_B": 1, "atoms": [{"atom": "Si91", "bonds_angstrom": {"O97": 1.661, "Si88": 2.328, "Ge81": 2.351}, "bond_angles_degrees": [107.2, 107.5, 112.0], "iao_charge": 0.54, "iao_charge_in_the_clean_stack": 0.69}], "largest_move_of_a_host_atom_angstrom": {"within 5 Å": 0.07, "beyond": 0.04}, "hirshfeld_spins": {"Si91": 0.55}, "hyperfine_couplings_MHz": [{"atom": "Si91", "isotope": "Si-29", "isotropic": -494.7, "principal_values": [-626.2, -430.6, -427.4]}, {"atom": "Si88", "isotope": "Si-29", "isotropic": -34.6, "principal_values": [-48.7, -28.5, -26.6]}, {"atom": "O97", "isotope": "O-17", "isotropic": -26.0, "principal_values": [-39.0, -19.9, -19.2]}, {"atom": "Si80", "isotope": "Si-29", "isotropic": -27.0, "principal_values": [-33.9, -24.4, -22.8]}], "localised_orbitals": [{"eV": -0.42, "spin": "up", "filling": 1.0, "share_on_the_near_atoms": 0.74, "largest_shares": {"Si91": 0.37, "Ge81": 0.08, "Si88": 0.07}}], "included_correction_for_periodic_images_eV": 0.0}], "passivated_in_HSE06": [{"charge": "−1", "net_spin_moment_mu_B": 0, "atoms": [{"atom": "O290", "bonds_angstrom": {"Si175": 1.637, "Si91": 1.639}, "bond_angles_degrees": [126.4], "iao_charge": -0.92}, {"atom": "Si91", "bonds_angstrom": {"O290": 1.639, "O97": 1.657, "Si88": 2.311, "Ge81": 2.341}, "bond_angles_degrees": [101.2, 107.0, 109.6, 111.7, 113.5, 113.8], "iao_charge": 1.07, "iao_charge_in_the_clean_stack": 0.69}, {"atom": "Hf140", "bonds_angstrom": {"O201": 1.959, "O252": 2.002, "O242": 2.048, "O173": 2.125, "O139": 2.154}, "iao_charge": 1.72, "iao_charge_in_the_clean_stack": 1.69}, {"atom": "O286", "bonds_angstrom": {"Hf182": 2.03, "Hf208": 2.051, "Hf239": 2.138}, "bond_angles_degrees": [100.0, 105.5, 107.3], "iao_charge": -0.74, "iao_charge_in_the_clean_stack": -0.74}, {"atom": "Si175", "bonds_angstrom": {"O129": 1.6, "O205": 1.609, "O107": 1.636, "O290": 1.637}, "bond_angles_degrees": [103.8, 108.9, 109.4, 109.8, 111.2, 113.7], "iao_charge": 1.83, "iao_charge_in_the_clean_stack": 1.84}, {"atom": "O242", "bonds_angstrom": {"Si269": 1.604, "Hf140": 2.048}, "bond_angles_degrees": [95.7], "iao_charge": -0.88, "iao_charge_in_the_clean_stack": -0.91}], "new_bonds_angstrom": {"Si91–O290": 1.64, "Hf140–O242": 2.05, "Si175–O290": 1.64, "Hf239–O286": 2.14}, "broken_bonds_angstrom": {"Hf140–O286": 3.14, "Si175–O242": 3.87}, "largest_move_of_a_host_atom_angstrom": {"within 5 Å": 1.3, "beyond": 1.07}, "included_correction_for_periodic_images_eV": -0.16, "near_atoms_angstrom": {"O290": [0.29, 0.51, 0.57], "Si91": [-0.29, -0.51, -0.57], "O97": [-1.32, -1.63, 0.08], "Si175": [-0.57, 1.25, 1.74], "Si88": [-1.48, 0.95, -1.91], "Ge81": [1.37, -1.69, -1.72], "O129": [-1.04, 0.05, 2.7], "O107": [-1.81, 2.07, 1.07], "O272": [0.92, -1.83, 2.65], "Si96": [-2.78, 1.96, -0.25], "O205": [0.37, 2.3, 2.53], "Si217": [-0.53, -1.37, 3.29], "Si94": [-2.43, -2.81, -0.27], "Si75": [-0.04, 2.39, -3.07], "Si76": [2.77, -0.28, -2.97], "O103": [2.48, 3.07, 1.2], "Si80": [-2.9, -0.42, -3.1], "Si275": [1.2, 3.6, 2.07], "Ge73": [-0.05, -3.14, -3.04], "O242": [-3.03, 2.04, 4.63], "Si269": [-2.13, 2.16, 5.96], "Hf140": [-4.78, 2.64, 5.51], "O201": [-4.53, 4.39, 4.67], "O139": [-4.69, 0.63, 6.29], "O173": [4.24, 2.43, 6.51], "O252": [-3.4, 2.77, 6.96], "Hf239": [3.03, -4.83, 7.39], "O286": [4.79, 4.85, 7.3], "Hf208": [4.3, 3.39, 8.65], "Hf182": [-4.63, -4.91, 8.13]}}], "higher_forms_with_the_passivant": {"charge −1": {"r²SCAN": [{"eV_higher": 1.48, "net_spin_moment_mu_B": 0, "new_bonds_angstrom": {"Si91–O290": 1.55}}]}}, "charges_tried_and_not_held_with_the_passivant": {"r²SCAN": {"+3": "a hole lay in the stack's own filled states, wholly or in part", "+2": "a hole lay in the stack's own filled states, wholly or in part", "+1": "a hole lay in the stack's own filled states, wholly or in part", "0": "a hole lay in the stack's own filled states, wholly or in part"}}, "run_times": ["r²SCAN relaxation in our DFT code, 6 runs (288 to 289 atoms): 192 to 660 s each on 16 vCPUs (AMD EPYC, Intel Xeon).", "search of the defect's forms with the learned potential PET-MAD, 3 runs (288 to 289 atoms): 278 to 387 s each on 16 vCPUs (AMD EPYC).", "r²SCAN single point with a search for lower states in our DFT code, 4 runs (288 to 289 atoms): 232 to 658 s each on 32 vCPUs (AMD EPYC, Intel Xeon).", "r²SCAN rough single points on the proposed forms in our DFT code, 3 runs (288 to 289 atoms): 132 to 286 s each on 16 vCPUs (AMD EPYC 9755, Intel Xeon).", "r²SCAN relaxation in our DFT code, 2 runs (288 atoms): 285 to 809 s each on 32 vCPUs (AMD EPYC, Intel Xeon).", "HSE06 relaxation in our DFT code, 4 runs (288 to 289 atoms): 28 to 46 s each on one H200.", "HSE06 single point with a search for lower states in our DFT code, 4 runs (288 to 289 atoms): 79 to 83 s each on one H200.", "r²SCAN relaxation in our DFT code, 9 runs (289 atoms): 17 to 35 s each on one H100.", "relaxations with a learned potential, and not DFT, 2 runs (289 atoms): 5 to 10 s each on one shared H100.", "r²SCAN single point with a search for lower states in our DFT code (289 atoms): 24 s on one H100.", "HSE06 relaxation in our DFT code (289 atoms): 32 s on one H100.", "HSE06 single point with a search for lower states in our DFT code (289 atoms): 87 s on one H100.", "HISS single point with a search for lower states in our DFT code, 4 runs (288 to 289 atoms): 82 to 107 s each on one H200.", "TASK single point with a search for lower states in our DFT code, 4 runs (288 to 289 atoms): 223 to 1,350 s each on 32 vCPUs (AMD EPYC, Intel Xeon).", "HISS single point with a search for lower states in our DFT code (289 atoms): 127 s on one H100."]}